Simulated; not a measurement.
{"formula": "La6Sb4O12Se3", "space_group": "Fd-3m", "property": "band gap under pressure", "method": {"name": "r²SCAN, from cells of slightly less and more volume with the shape and atoms relaxed, at 0 K", "program": "dft", "known_error": "In our tests of r²SCAN on nine mostly stiff crystals without moments, the gap's dE/d ln V was on average 1.0 eV from the measured one and its dE/dP 7 meV per GPa, though a soft crystal's error per GPa can be many times that."}, "notes": ["The slopes leave out spin–orbit coupling, which can change them.", "The remaining notes are on the crystal's structure and ground state.", "The gap in r²SCAN is typically 20 to 30% too narrow, by our tests."], "structure": {"origin_choice": 2, "cell": {"a": 15.487}, "sites": [["La", "48f", 0.3247, 0.125, 0.125], ["Sb", "32e", 0.2856, 0.2856, 0.2856], ["O", "96g", 0.0317, 0.0317, 0.8444], ["Se", "8a", 0.125, 0.125, 0.125], ["Se", "16d", 0.5, 0.5, 0.5]], "relaxed_in": "r²SCAN", "starting_structure": "a guess, made by putting other elements into another crystal's structure, and relaxing or resizing it with learned potentials"}, "values": {"gap_slope_with_pressure_meV_per_GPa": -20.9, "gap_slope_with_log_volume_eV": 1.87, "least_direct_gap_slope_with_log_volume_eV": 1.87, "hydrostatic_bulk_modulus_GPa": 89.3}, "ground_state": {"method": "r²SCAN", "program": "dft", "energy_above_hull_meV_per_atom": 0, "band_gap_eV": 1.41, "band_gap_with_spin_orbit_eV": 1.37, "magnetic_order": "none"}, "notes_on_the_results": {"notes": ["With 2% less and more volume (steps of 0.02 in ln V), and the shape and atoms relaxed, the pressure changes by +1.86 and −1.71 GPa, which is a bulk modulus of 89.3 GPa.", "The r²SCAN gap changes by −38 meV when squeezed and by +36 meV when stretched, so dE/d ln V is 1.87 eV and dE/dP is −20.9 meV per GPa.", "The gap stays direct, so the least direct gap has nearly the same slope."]}, "run_times": {"this_property": ["r²SCAN relaxation in a fixed cell, 3 runs (50 atoms, 4×4×4 k-mesh): from 17 s (1 step) to 44 s (5 steps) on 16 vCPUs (AMD EPYC), summing to 97 s.", "r²SCAN single point with band energies, 3 runs (50 atoms, bands at 16 k-points): from 20 s (2×2×2 k-mesh) to 27 s (16 k-points) on 16 vCPUs (AMD EPYC), summing to 68 s.", "Together these used 44 vCPU-minutes."]}}